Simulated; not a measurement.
{"formula": "Sc11Pd4Zn9", "space_group": "Cmmm", "property": "Bader charges", "method": {"name": "r²SCAN, with Bader's analysis of the density", "program": "our DFT code", "known_error": "In our tests on over 100 crystals, our DFT code's and VASP's mean charges of an element differed by 0.01 e in the median, and by about 0.3 e at most, in perchlorates, where our DFT code's match a calculation with all the electrons."}, "notes": ["Sites are numbered by element in the order of the structure's list, and are given only where an element's atoms differ by 0.05 e or more.", "A Bader charge is not an oxidation state: in a salt it's usually smaller, and in an alloy it also counts how the atoms share the space.", "Our own script averages the atoms' charges, and gives any maximum of the density on a bond between two like atoms of a non-metal or metalloid to those atoms.", "Electrons between the atoms, as in an electride, count as an atom's unless the density has a maximum there."], "structure": {"cell": {"a": 13.246, "b": 19.697, "c": 3.358}, "sites": [["Sc", "2a", 0, 0, 0], ["Sc", "4g", 0.2649, 0, 0], ["Sc", "4i", 0, 0.1688, 0], ["Sc", "4i", 0, 0.3572, 0], ["Sc", "8p", 0.2415, 0.1712, 0], ["Pd", "8q", 0.1487, 0.4071, 0.5], ["Zn", "2c", 0.5, 0, 0.5], ["Zn", "8q", 0.1092, 0.261, 0.5], ["Zn", "8q", 0.1288, 0.0794, 0.5]], "relaxed_in": "r²SCAN", "starting_structure": "a calculated one from the Alexandria database"}, "values": {"mean_charges_e": {"Sc": 1.5, "Pd": -1.58, "Zn": -1.13}, "charges_of_unlike_sites_e": {"Sc1": 1.45, "Sc2": 1.56, "Sc3": 1.43, "Sc4": 1.57, "Sc5": 1.47, "Zn1": 0.04, "Zn2": -1.26, "Zn3": -1.28}, "mean_basin_volumes_Å3": {"Sc": 11.9, "Pd": 24.6, "Zn": 23.2}}, "ground_state": {"method": "r²SCAN", "program": "our DFT code", "energy_above_hull_meV_per_atom": 19, "magnetic_order": "none"}, "run_times": {"this_property": ["Our DFT code, r²SCAN single point with Bader charges (24 atoms, 216 k-points): 24 s on 16 vCPUs (AMD EPYC)."]}}